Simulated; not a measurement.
{"material": "Ce(001) on Ta₂B(101) (CuAl₂ structure)", "family": "metal films on borides", "design": {"metal": "Ce(001)", "substrate": "Ta2B(101)"}, "method": "The DFT code. r²SCAN+rVV10 with PAW at 450 eV, with spin where the film is Fe, Co, Ni or Cr. A film of four planes (six for Ga, Sb and Bi) is strained to share a cell with the ceramic's slab, usually of up to 140 atoms. PET-MAD picks the best of 16 placings, and DFT relaxes the ceramic's upper half and the film's two nearest planes, with the rest of the film rigid. Each material's crystal and surface energy were calculated once beforehand, and aren't among a design's timed runs.", "check_against_measurements": {"summary": "The work of adhesion was compared with published wetting, mostly read at second hand (Samsonov 1973, Passerone 2006 and 2007, and others). Nearly all is of liquid drops, whose works were divided by 0.78, the median ratio of the liquids' measured tensions to the calculated surface energies. On 18 pairs, changes were 1.21 J/m² off, against 1.36 for predicting none. All 18 were calculated to wet fully, though 13 were measured at over 90°, perhaps on oxidised faces. Each value is then twice the metal's surface energy, whatever the substrate. With one disputed pair, Cu on TiB₂, the method is no better than predicting no change. The height is unchecked. Those pairs are all on TiB₂, ZrB₂ and HfB₂, so the other borides are unchecked, as are films of Sb, Bi and compounds.", "properties": {"work of adhesion": {"bar": "missed, with an error in a change of 1.21 J/m² where at most 0.45 was allowed, and 55% of signs right where 80% were needed", "least_change_taken_as_resolved": "1.3 J/m²"}}}, "no_result": "A structure did not settle.", "run_times": ["search of a film's placings with PET-MAD (104 atoms): 91 s on 16 vCPUs (AMD EPYC).", "r²SCAN+rVV10 relaxation of a slab, 8 runs (32 to 104 atoms): 3,075 to 6,770 s each on 16 vCPUs (Intel Xeon).", "r²SCAN+rVV10 relaxation of a slab (72 atoms): 75 s on 16 vCPUs (Intel Xeon)."]}